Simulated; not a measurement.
{"formula": "Mn2CrF6", "space_group": "P4_2/mnm", "property": "magnetic ordering temperature, exchange couplings and magnons", "method": {"name": "r²SCAN+U (U = 1.7 eV on Mn and 1 eV on Cr) fit to collinear orders' energies, with a classical Monte Carlo", "program": "The DFT code and UppASD 6.0.2", "known_error": "On oxides and fluorides with a U it was mostly too low, and came within a quarter of the measured ordering temperature for 7 of 9 in our first test but only 1 of 11 in a second, where it gave 0.1 to 2 times the measured one, and it was far too high for a ferromagnetic iodide."}, "notes": ["The couplings are from the energies of collinear orders, with the relaxed crystal held. 23 runs were made, in cells of up to 36 atoms. The k-meshes have 24 to 75 points.", "The magnons are from linear spin-wave theory without anisotropy.", "The Curie–Weiss temperature is much rougher than an ordering temperature, and can have the wrong sign where couplings compete.", "A coupling's neighbours are the number of such pairs that an atom of its first site has, on average.", "With a U the couplings and magnons may still be too strong. Classical spins order too low, which can hide that in the temperature.", "The remaining notes are on the crystal's structure and ground state.", "In our tests on five chlorides and bromides, the gap in r²SCAN with a U was up to 1.5 eV too narrow. We have tested no fluoride, whose gap may be several eV too narrow.", "r²SCAN+U can choose the wrong magnetic order, or give one to a crystal that really has none."], "caution": "The crystal's structure or ground state is in some doubt; see the notes after the results.", "structure": {"cell": {"a": 4.79, "c": 10.18}, "sites": [["Mn", "4e", 0, 0, 0.3334], ["Cr", "2a", 0, 0, 0], ["F", "4f", 0.2955, 0.2955, 0], ["F", "8j", 0.305, 0.305, 0.3309]], "relaxed_in": "r²SCAN+U (U = 1.7 eV on Mn and 1 eV on Cr)", "starting_structure": "a calculated one from the Alexandria database"}, "values": {"neel_temperature_K": 33, "mean_field_temperature_K": 50, "curie_weiss_temperature_K": -39, "model_keeps_the_order": true, "magnon_bandwidth_meV": 6.1, "fastest_magnon_speed_km_per_s": 1.5, "slowest_magnon_speed_km_per_s": 1.0, "mean_spins_with_what_they_induce_μB": {"Mn": 5.0, "Cr": 4.0}, "chief_couplings": [{"pair": "Mn–Mn", "distance_Å": 3.39, "neighbours": 1, "spins": "parallel", "J_meV": 0.24}, {"pair": "Mn–Mn", "distance_Å": 3.79, "neighbours": 4, "spins": "opposed", "J_meV": -2.65}, {"pair": "Mn–Mn", "distance_Å": 6.11, "neighbours": 4, "spins": "opposed", "J_meV": 0.03}, {"pair": "Mn–Mn", "distance_Å": 6.11, "neighbours": 4, "spins": "opposed", "J_meV": 0.02}, {"pair": "Mn–Mn", "distance_Å": 6.78, "neighbours": 2, "spins": "parallel", "J_meV": -0.09}, {"pair": "Mn–Mn", "distance_Å": 6.78, "neighbours": 1, "spins": "parallel", "J_meV": -0.03}, {"pair": "Mn–Cr", "distance_Å": 3.39, "neighbours": 1, "spins": "parallel", "J_meV": 1.09}, {"pair": "Mn–Cr", "distance_Å": 3.79, "neighbours": 2, "spins": "opposed", "J_meV": -1.76}, {"pair": "Mn–Cr", "distance_Å": 3.79, "neighbours": 2, "spins": "opposed", "J_meV": 0.27}, {"pair": "Mn–Cr", "distance_Å": 5.87, "neighbours": 4, "spins": "parallel", "J_meV": 0.02}, {"pair": "Mn–Cr", "distance_Å": 6.79, "neighbours": 1, "spins": "parallel", "J_meV": -0.03}, {"pair": "Cr–Cr", "distance_Å": 6.11, "neighbours": 8, "spins": "opposed", "J_meV": 0.06}, {"pair": "Cr–Cr", "distance_Å": 6.77, "neighbours": 2, "spins": "parallel", "J_meV": -0.04}]}, "ground_state": {"method": "r²SCAN+U", "program": "dft", "energy_above_hull_meV_per_atom": 25, "magnetic_order": "antiferromagnetic"}, "notes_on_the_results": {"notes": ["They are fitted to E = −Σ J e·e over pairs of unit vectors, so a positive J favours parallel spins. There are 16 couplings, out to 6.8 Å, which take in those of longer bonds. Of the couplings, 3 are too small to tell from none, and taken as none. The fit has no separate term for 2 bonds within that reach, the shortest at 6.77 Å, so their couplings are either missing or taken in by others. The fit misses the energies by 0.01 meV per spin, where those energies span 11 meV per spin.", "All of one atom's couplings add up to: Mn +14.5, Cr +7.71 meV. In such a sum each counts as positive where it favours this order. In the model, parallel spins lie 11 meV per spin above this order, with the structure held.", "In the model this order is stable against every small turn, so no spiral, canting or other order lies lower.", "With the same couplings, quantum spins that all had one S would have mean-field and Curie–Weiss temperatures (S + 1)/S times as large as these classical ones. But the model's moments differ in size, and if the real spins do too, no such factor holds.", "The remaining notes are on the crystal's structure and ground state.", "The lowest calculated mixture of competing phases rests on the fitted energy of Cr, with which that metal's compounds are usually off by 0.1 eV for each of its atoms, and seldom by over 0.3. Alloys and other metal-rich compounds of Cr are left out in r²SCAN+U, and one of them might lower the mixture."]}, "run_times": {"this_property": ["r²SCAN+U single point, 10 runs (spin-polarised): from 16 s (18 atoms, 75 k-points) to 40 s (36 atoms, 32 k-points) on 4 vCPUs (AMD EPYC), summing to 4.6 min.", "r²SCAN+U single point, 13 runs (36 atoms, spin-polarised): from 12 s (24 k-points) to 39 s (36 k-points) on 16 vCPUs (AMD EPYC), summing to 4.3 min.", "UppASD, classical Heisenberg Monte Carlo temperature scan with the model's ground state and spin waves (6 spins and 82 couplings per cell, supercells of some thousands of spins): 27 s on 16 vCPUs (AMD EPYC).", "Together these used 95 vCPU-minutes."]}}